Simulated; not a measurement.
{"formula": "SnSb4Se7", "space_group": "P-3m1", "property": "orbital make-up of the electronic states", "method": {"name": "r²SCAN+rVV10, with Löwdin's projections of the states", "program": "our DFT code", "known_error": "In our tests on 61 crystals, our DFT code and VASP agreed within 0.05 eV on a centre and 1 point on a share nine times in ten, but another choice of orbitals often changes a share by 10 to 60% of itself, and typically moves a centre by 0.1 eV, or by 0.3 for an early metal's d and 0.7 for a metal's p."}, "notes": ["Our DFT code projects the states on free atoms' orbitals, made orthogonal by Löwdin's method, and our own script averages over energy, so counts and shares are approximate.", "A shell's centre is the mean energy of the middle 80% of its filled states, over all its element's atoms, and its marks are the means around their 10% and 90% points. Its count includes its share of the bonds, so a formally empty shell has one too.", "Energies are from the valence-band top, and states are counted down to −17 eV. A shell may have gaps between its marks, so its centre is a mean and needn't be a level. Weight in a distant band can pull a mark far out, and the centre too.", "The shares of the highest filled and the lowest empty state are means over any states that are degenerate with them. Those within 0.3 eV can differ, since a flatter band nearby can outweigh that state.", "The rest of the states lies in shells that aren't named, such as most elements' outer s, or in no orbital, as between the atoms.", "These states are calculated without spin–orbit coupling, which would split Sb 5p, Se 4p and Sn 5p, and could mix or swap the make-up of the band edges.", "The remaining notes are on the crystal's structure and ground state.", "The ground state's two gaps alone don't show whether spin–orbit coupling has inverted the bands."], "caution": "The crystal's structure or ground state is in some doubt; see the notes after the results.", "values": {"filled_shells": {"Sn 5s": {"electrons_per_atom": 1.9, "centre_eV": -6.0, "lower_mark_eV": -9.3, "upper_mark_eV": -0.6}, "Sn 5p": {"electrons_per_atom": 1.8, "centre_eV": null, "lower_mark_eV": null, "upper_mark_eV": -1.8}, "Sb 5s": {"electrons_per_atom": 1.9, "centre_eV": -8.81, "lower_mark_eV": -12.7, "upper_mark_eV": -1.5}, "Sb 5p": {"electrons_per_atom": 2.5, "centre_eV": null, "lower_mark_eV": null, "upper_mark_eV": -2.3}, "Se 4p": {"electrons_per_atom": 4.4, "centre_eV": -3.21, "lower_mark_eV": -6.5, "upper_mark_eV": -1.0}}, "shares_within_0.3_eV_of_the_valence_band_top_percent": {"Se 4p": 64, "Sb 5s": 13, "Sn 5s": 9, "Sb 5p": 8, "Sn 5p": 1, "the rest": 5}, "shares_within_0.3_eV_of_the_conduction_band_bottom_percent": {"Sb 5p": 56, "Se 4p": 19, "Sn 5p": 4, "Sb 5s": 3, "the rest": 18}, "shares_of_the_highest_filled_state_percent": {"Se 4p": 67, "Sb 5s": 17, "Sb 5p": 7, "Sn 5s": 2, "the rest": 6}, "shares_of_the_lowest_empty_state_percent": {"Sb 5p": 58, "Sn 5p": 9, "Se 4p": 8, "Sb 5s": 2, "the rest": 23}}, "structure": {"cell": {"a": 4.059, "c": 22.803}, "sites": [["Sn", "1a", 0, 0, 0], ["Sb", "2d", "1/3", "2/3", 0.1619], ["Sb", "2d", "1/3", "2/3", 0.4182], ["Se", "1b", 0, 0, 0.5], ["Se", "2c", 0, 0, 0.2283], ["Se", "2d", "1/3", "2/3", 0.649], ["Se", "2d", "1/3", "2/3", 0.9211]], "relaxed_in": "r²SCAN+rVV10", "starting_structure": "a calculated one from the Alexandria database"}, "ground_state": {"method": "r²SCAN+rVV10", "program": "our DFT code", "energy_above_hull_meV_per_atom": 22, "magnetic_order": "none"}, "notes_on_the_results": {"notes": ["Part of Sn 5p lies far down, among the s bands, which pull its lower mark down to −13.5 eV, and can pull its centre too, which comes out at −4.70 eV, so neither is given as a value.", "Part of Sb 5p lies far down, among the s bands, which pull its lower mark down to −11.4 eV, and can pull its centre too, which comes out at −4.61 eV, so neither is given as a value.", "The remaining notes are on the crystal's structure and ground state.", "Another structure of this formula, one built by analogy with a form of SnSb₄S₇, in space group P2_1/m, lies 14 meV per atom below the crystal.", "In r²SCAN+rVV10, a gap as narrow as this crystal's is often half the real one, or less."]}, "run_times": {"this_property": ["Our DFT code, r²SCAN+rVV10 single point with density of states (12 atoms, 192 k-points, 768-point k-mesh for the density of states): 32 s on 16 vCPUs (AMD EPYC)."]}}